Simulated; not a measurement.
{"formula": "TaPt8Al2", "space_group": "C2/m", "property": "plasma frequency and Fermi velocity", "method": {"name": "r²SCAN", "program": "The DFT code and BoltzTraP2 26.3.1", "known_error": "In our tests on 28 metals, its plasma frequencies missed the measured ones by 13% in the median and were mostly too high, most of all in the magnets Fe and FeSn, at 1.7 and 2.6 times the measured."}, "notes": ["BoltzTraP2 interpolated the bands from 7352 irreducible k-points. The sums over the Fermi surface are at 300 K, without spin–orbit coupling. The plasma frequency is Drude's, unscreened. All electrons are taken to have one mean free path λ, which isn't calculated. Correlations that make electrons heavier are left out."], "values": {"plasma_frequency_eV": 3.05, "rms_fermi_velocity_1e5_m_per_s": 3.05, "resistivity_times_mean_free_path_1e-16_ohm_m2": 18.2, "lowest_plasma_frequency_eV": 2.51, "highest_plasma_frequency_eV": 3.39, "resistivity_times_mean_free_path_along_best_axis_1e-16_ohm_m2": 15.4, "resistivity_times_mean_free_path_along_worst_axis_1e-16_ohm_m2": 27.9}, "structure": {"cell": {"a": 13.966, "b": 4.011, "c": 6.324, "beta": 109.93}, "sites": [["Ta", "2a", 0, 0, 0], ["Pt", "4i", 0.1091, 0, 0.4584], ["Pt", "4i", 0.1796, 0, 0.9313], ["Pt", "4i", 0.3544, 0, 0.8017], ["Pt", "4i", 0.4583, 0, 0.2736], ["Al", "4i", 0.2832, 0, 0.3508]], "relaxed_in": "r²SCAN", "starting_structure": "a calculated one from the Alexandria database"}, "ground_state": {"method": "r²SCAN", "program": "dft", "energy_above_hull_meV_per_atom": 73, "magnetic_order": "none"}, "notes_on_the_results": {"notes": ["The plasma frequency is 3.39 eV at 22° from c, 3.18 along b and 2.51 at 15° from [101], with a root mean square of 3.05. On their own k-mesh, these sums have 0.58 states per eV and atom at the Fermi level.", "The resistivity times λ is 15.4 × 10⁻¹⁶ Ω m² along b, 15.7 at 21° from c and 27.9 at 14° from [101], with a harmonic mean of 18.2."]}, "run_times": {"this_property": ["r²SCAN single point with band energies, 17 runs (11 atoms, 300 k-points): from 13 s (bands at 320 k-points) to 52 s (bands at 1,051 k-points) on 16 vCPUs, summing to 8.2 min.", "BoltzTraP2, band interpolation and Boltzmann transport, 4 runs (11 atoms, 6 bands): from 4 s (128 irreducible k-points) to 35 s (2,646 irreducible k-points) on 4 vCPUs (AMD EPYC), summing to 54 s.", "BoltzTraP2, band interpolation and Boltzmann transport (11 atoms, 6 bands, 7,352 irreducible k-points): 2.1 min on 32 vCPUs (Intel Xeon).", "Together these used 3.4 vCPU-hours."]}}